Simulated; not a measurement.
{"formula": "Zr9S2", "space_group": "I4_1/amd", "property": "pair of antisites", "of": {"defect": "S and Zr on each other's sites", "charge": 0}, "method": {"name": "r²SCAN supercell, relaxed in a fixed cell", "program": "dft", "known_error": "It wasn't checked against measurement; in seven tests a larger cell changed it by up to 0.34 eV, and may change it by more where the two atoms aren't neighbours or leave their sites."}, "notes": ["Two nearby atoms of unlike elements, from among S and Zr, were exchanged in a supercell of 88 atoms that repeats every 9.8 Å, and all atoms were relaxed in the fixed cell.", "An element's sites are numbered in the order in which the structure lists them."], "values": {"energy_to_exchange_two_nearby_atoms_eV": 2.33}, "structure": {"origin_choice": 2, "cell": {"a": 9.814, "c": 19.215}, "sites": [["Zr", "8e", 0, 0.25, 0.0089], ["Zr", "16f", 0.1785, 0, 0], ["Zr", "16h", 0, 0.03, 0.8572], ["Zr", "16h", 0, 0.0782, 0.5702], ["Zr", "16h", 0, 0.1039, 0.3009], ["S", "16g", 0.2721, 0.5221, 0.875]], "relaxed_in": "r²SCAN", "starting_structure": "a measured one from the Crystallography Open Database"}, "ground_state": {"method": "r²SCAN", "program": "dft", "energy_above_hull_meV_per_atom": 0, "magnetic_order": "none"}, "notes_on_the_results": {"notes": ["The cheapest pair is S–Zr5 (2.77 Å), whose exchange takes 2.33 eV.", "The mean distance to the atoms that were nearest to each site goes from 2.69 to 3.06 Å with Zr on S's site (7 Zr and 1 S, which end at 2.49 to 3.58 Å) and from 2.87 to 3.16 Å with S on Zr5's site (3 Zr and 1 S, which end at 2.49 to 4.12 Å). The distances that shorten by 0.4 Å or more, to under 3.6 Å, are 1 S–Zr from 3.21 to 2.44 Å, 2 S–Zr from 3.26 to 2.68 Å, 1 S–Zr from 3.15 to 2.68 Å, 1 Zr–Zr from 4.14 to 3.42 Å, 1 Zr–Zr from 4.53 to 3.46 Å, 1 Zr–Zr from 4.40 to 3.51 Å and 1 more, which may include new bonds. Besides, 1 S and 1 Zr move by 1.1 to 1.2 Å.", "A learned potential (PET-OMat) gave DFT its first guesses, and found no other low minimum by pushing the atoms around this pair, leaving aside any in which it goes back. Also relaxed: S–Zr1 (4.57 Å), 0.19 eV higher; S–Zr2 (2.58 Å), 0.23 eV higher; S–Zr4 (2.66 Å), 0.54 eV higher; S–Zr3 (2.74 Å), 1.34 eV higher; S–Zr3 (5.53 Å), 1.65 eV higher; another S–Zr3 (5.53 Å), 1.65 eV higher; S–Zr3 (5.02 Å) from a pushed guess, 2.01 eV higher; S–Zr3 (5.02 Å) from its first guess, 2.14 eV higher. Part of that comparison is only on the relaxation's coarser k-points. A further pair was relaxed only with that potential, which puts S–Zr1 (4.14 Å) higher, though it can misrank them. The relaxation kept any symmetry that the pair has, which may be all that stops its atoms from going back."]}, "run_times": {"this_property": ["The learned potential PET-OMat, relaxations of a supercell with an antisite pair, 2 runs (88 atoms): 63 s (3 defect positions) and 2.0 min (6 defect positions) on 16 vCPUs (AMD EPYC).", "r²SCAN relaxation in a fixed cell, 10 runs (88 atoms, 8 k-points): from 1.9 min (5 steps) to 8.2 min (23 steps) on 16 vCPUs (AMD EPYC), summing to 27 min.", "r²SCAN single point, 19 runs: from 36 s (44 atoms, 144 k-points) to 9.3 min (88 atoms, 72 k-points) on 16 vCPUs (AMD EPYC), summing to 89 min.", "r²SCAN single point (44 atoms, 16 k-points): 33 s on 4 vCPUs (AMD EPYC).", "Together these used 32 vCPU-hours.", "Its runs, timed or not, include those on the perfect crystal."]}}